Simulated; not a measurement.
{"material": "PdZn on β-Ga₂O₃(100)", "family": "contacts to zinc oxide and gallium oxide", "design": {"semiconductor": "beta-Ga2O3", "face": "(100)", "contact": "PdZn"}, "name": "PdZn on β-Ga₂O₃(100)", "semiconductor": "beta-Ga2O3", "semiconductor_face": "(100)", "contact": "PdZn", "contact_structure": "relaxed from COD 1538775", "contact_space_group": "P4/mmm", "spin": "none, so any magnetic order is left out", "terminating_element": null, "segregated_element": null, "method": "Periodic cells of alternating semiconductor and contact, each with two interfaces and its own orientation of the contact, which takes the strain. The learned potential PET-MAD chose each cell's endings and arrangement. The DFT code then relaxed all but the semiconductor's middle in r²SCAN (PAW, 480 eV). A barrier joins r²SCAN's Fermi level to the bulk's HSE06 band edges through the electrostatic potential in that middle. It and the interface energy are means of the cell's two interfaces. The interface energy is against the bulk semiconductor and the strained contact, whose strain energy is the learned potential's, at the chemical potentials given, which are in the middle of any range that is left free, and against the pure element for any added atoms. That with no reservoir has each cell at the potentials that favour it least, of those that the two crystals allow. A relaxation has settled once its forces are under 0.12 eV/Å and the next step promises under 0.03 eV, or once they are under 0.35 eV/Å and two steps have gained under 0.03 eV.", "check_against_measurements": {"summary": "This method failed its comparison with measurements on such contacts. Against published electron barriers of 28 contacts on ZnO and β-Ga₂O₃, it was 0.57 eV off (root mean square), and 0.28 eV too low on average. The difference between two contacts was 0.75 eV off, which is worse than the 0.25 eV of predicting none, as it makes barriers vary with the metal far more than measured ones do. Compounds and interface energies are unchecked. That comparison came before the search was made to favour stoichiometric faces, and a rerun of most of its cases was still worse than predicting none. The calculated gaps of ZnO and β-Ga₂O₃ are only 2.50 and 4.19 eV, against a measured 3.35 (as quoted in Allen's thesis, University of Canterbury, 2008) and 4.88 (as quoted by Mock et al., Physical Review B 96, 245205, 2017), so hole barriers are probably too low. So these values are this method's, and aren't known to be a real contact's.", "properties": {}}, "notes": ["every interface is clean and at 0 K; the search lets the outer 3 to 4 Å of each crystal mix, which for a reactive metal can take up most or all of the contact, as that may be only 11 Å thick", "the search is short and can miss the lowest arrangement, and the barriers have no image lowering or band bending", "the k-mesh is shifted to leave out the zone's centre, so states at a band's very edge aren't sampled; a negative barrier means that the Fermi level lies in the band, and its size is rough", "in choosing the cells, any more or less O than a stoichiometric face has was priced at whichever end of the semiconductor's range of chemical potentials favours it least"], "caution": "Some of these results are doubtful; see the notes after them.", "electron_barrier_eV": 0.64, "hole_barrier_eV": 3.55, "hse06_band_gap_eV": 4.19, "interface_energy_J_per_m2": 1.44, "interface_energy_with_no_reservoir_J_per_m2": 1.81, "values_are": "means over the cells", "cells_without_a_result": 0, "barrier_standard_error_eV": 0.43, "barrier_standard_error_is": "from the difference between a cell's two interfaces", "chemical_potentials_against_the_elements_eV": {"Ga": -2.61, "O": -1.74, "Pd": -0.6, "Zn": -0.6}, "cells": [{"contact_face": "(001)", "contact_strains_percent": [5.4, 0.7], "area_angstrom2": 35.3, "formula": "Ga29O44Pd16Zn19", "electron_barrier_eV": 0.66, "hole_barrier_eV": 3.53, "interface_energy_J_per_m2": 1.24, "rough_electron_barriers_at_the_semiconductors_upper_and_lower_faces_from_the_field_in_its_middle_eV": [-0.64, 1.95], "k_mesh": [6, 4, 1], "largest_force_eV_per_angstrom": 0.181, "relaxation_settled": true, "thickest_mixed_layer_angstrom": 0.0, "contact_atoms": 35, "contact_atoms_over_3.6_angstrom_from_the_semiconductors": 26, "structure_from_the_learned_potential": {"lattice_angstrom": [[0.0, 5.808, 0.0], [-6.077, 0.0, 0.0], [-3.035, 2.854, 36.288]], "species": ["Zn", "Zn", "Zn", "Zn", "Pd", "Pd", "Pd", "Pd", "Zn", "Zn", "Zn", "Ga", "O", "O", "O", "O", "Ga", "Ga", "Ga", "Ga", "O", "O", "O", "O", "O", "O", "O", "O", "Ga", "Ga", "Ga", "Ga", "O", "O", "O", "O", "Ga", "Ga", "Ga", "Ga", "O", "O", "O", "O", "O", "O", "O", "O", "Ga", "Ga", "Ga", "Ga", "O", "O", "O", "O", "Ga", "Ga", "Ga", "Ga", "O", "O", "O", "O", "O", "O", "O", "O", "Ga", "Ga", "Ga", "Ga", "O", "O", "O", "O", "Ga", "Ga", "Ga", "O", "O", "O", "Ga", "O", "Zn", "Zn", "Zn", "Zn", "Pd", "Pd", "Pd", "Pd", "Zn", "Zn", "Zn", "Zn", "Pd", "Pd", "Pd", "Pd", "Zn", "Zn", "Zn", "Zn", "Pd", "Pd", "Pd", "Pd"], "cartesian_positions_angstrom": [[-3.039, 0.065, -13.787], [0.005, 0.065, -13.787], [-6.061, 2.969, -13.76], [-3.051, 2.97, -13.76], [-1.517, 4.442, -12.26], [-1.518, 1.493, -12.259], [-4.556, 4.459, -12.192], [-4.557, 1.477, -12.19], [-3.015, 2.971, -10.74], [-0.02, 2.971, -10.74], [-1.516, 0.063, -10.084], [-4.556, 0.059, -10.089], [-3.088, 0.059, -9.007], [-6.022, 0.06, -9.005], [-3.039, 2.917, -8.846], [0.0, 2.919, -8.846], [-1.52, 2.946, -7.797], [-4.558, 2.946, -7.794], [-3.044, 5.76, -7.063], [-6.07, 5.76, -7.063], [-1.518, 4.563, -6.966], [-4.556, 4.544, -6.926], [-1.519, 1.346, -6.875], [-4.557, 1.35, -6.861], [-3.035, 0.159, -5.049], [-0.002, 0.159, -5.049], [-3.038, 2.77, -4.931], [0.0, 2.77, -4.931], [-1.519, 1.561, -4.864], [-4.557, 1.561, -4.864], [-3.038, 4.38, -4.054], [0.0, 4.38, -4.054], [-1.519, 4.423, -3.02], [-4.557, 4.423, -3.02], [-1.519, 1.426, -2.931], [-4.557, 1.426, -2.931], [0.0, 1.469, -1.897], [-3.038, 1.469, -1.897], [-1.519, 4.288, -1.087], [-4.557, 4.288, -1.087], [0.0, 3.079, -1.02], [-3.038, 3.079, -1.02], [0.0, 5.69, -0.913], [-3.038, 5.69, -0.913], [-1.519, 4.504, 0.913], [-4.557, 4.504, 0.913], [-1.519, 1.308, 1.02], [-4.557, 1.308, 1.02], [0.0, 0.099, 1.087], [-3.038, 0.099, 1.087], [-1.519, 2.918, 1.897], [-4.557, 2.918, 1.897], [0.0, 2.961, 2.931], [-3.038, 2.961, 2.931], [0.0, 5.772, 3.02], [-3.038, 5.772, 3.02], [-4.557, 0.006, 4.054], [-1.519, 0.006, 4.054], [0.0, 2.826, 4.864], [-3.038, 2.826, 4.864], [-4.557, 1.616, 4.931], [-1.519, 1.616, 4.931], [-4.557, 4.237, 5.086], [-1.519, 4.239, 5.095], [-6.066, 3.046, 6.93], [-3.049, 3.046, 6.93], [-3.049, 5.647, 7.059], [-6.068, 5.647, 7.059], [-1.52, 4.449, 7.041], [-4.558, 4.436, 7.041], [-3.069, 1.464, 7.875], [-6.046, 1.464, 7.875], [-1.52, 1.486, 8.901], [-1.519, 4.325, 9.021], [-4.558, 1.482, 9.011], [-4.557, 4.327, 9.05], [-3.03, 4.362, 10.036], [-0.008, 4.362, 10.036], [-1.519, 1.464, 10.757], [-2.989, 0.143, 11.043], [-0.05, 0.143, 11.043], [-2.99, 2.777, 11.063], [-4.557, 1.464, 10.961], [-0.051, 2.777, 11.063], [-0.034, 5.767, 13.146], [-2.994, 5.766, 13.147], [-0.036, 2.983, 13.152], [-2.995, 2.984, 13.153], [-4.552, 1.468, 14.463], [-1.514, 1.468, 14.627], [-4.553, 4.374, 14.652], [-1.514, 4.374, 14.713], [-3.073, 2.882, 16.216], [-6.031, 2.882, 16.216], [-3.073, 0.056, 16.218], [-6.032, 0.056, 16.218], [-4.553, 4.37, 17.797], [-1.515, 4.37, 17.744], [-4.552, 1.468, 17.855], [-1.514, 1.469, 17.782], [-6.092, 5.812, 19.358], [-3.013, 5.812, 19.358], [-6.088, 2.93, 19.365], [-3.017, 2.93, 19.365], [-4.553, 4.379, 20.913], [-1.514, 4.373, 20.935], [-4.552, 1.457, 20.916], [-1.514, 1.464, 20.931]]}, "structure_relaxed_in_r2scan": {"lattice_angstrom": [[0.0, 5.808, 0.0], [-6.077, 0.0, 0.0], [-3.035, 2.859, 36.351]], "species": ["Zn", "Zn", "Zn", "Zn", "Pd", "Pd", "Pd", "Pd", "Zn", "Zn", "Zn", "Ga", "O", "O", "O", "O", "Ga", "Ga", "Ga", "Ga", "O", "O", "O", "O", "O", "O", "O", "O", "Ga", "Ga", "Ga", "Ga", "O", "O", "O", "O", "Ga", "Ga", "Ga", "Ga", "O", "O", "O", "O", "O", "O", "O", "O", "Ga", "Ga", "Ga", "Ga", "O", "O", "O", "O", "Ga", "Ga", "Ga", "Ga", "O", "O", "O", "O", "O", "O", "O", "O", "Ga", "Ga", "Ga", "Ga", "O", "O", "O", "O", "Ga", "Ga", "Ga", "O", "O", "O", "Ga", "O", "Zn", "Zn", "Zn", "Zn", "Pd", "Pd", "Pd", "Pd", "Zn", "Zn", "Zn", "Zn", "Pd", "Pd", "Pd", "Pd", "Zn", "Zn", "Zn", "Zn", "Pd", "Pd", "Pd", "Pd"], "cartesian_positions_angstrom": [[-3.036, 0.049, -13.725], [-0.001, 0.049, -13.725], [-6.065, 2.96, -13.714], [-3.05, 2.96, -13.714], [-1.519, 4.422, -12.221], [-1.519, 1.493, -12.241], [-4.557, 4.433, -12.169], [-4.557, 1.471, -12.18], [-3.023, 2.943, -10.725], [-0.015, 2.943, -10.725], [-1.519, 0.089, -10.092], [-4.557, 0.043, -10.091], [-3.086, 0.059, -8.986], [-6.029, 0.059, -8.986], [-3.039, 2.922, -8.818], [0.001, 2.922, -8.818], [-1.519, 2.953, -7.79], [-4.557, 2.951, -7.783], [-3.044, 5.761, -7.066], [-6.07, 5.761, -7.066], [-1.519, 4.567, -6.934], [-4.557, 4.55, -6.898], [-1.519, 1.344, -6.858], [-4.557, 1.348, -6.843], [-3.036, 0.172, -5.01], [-0.002, 0.172, -5.01], [-3.038, 2.77, -4.931], [0.0, 2.77, -4.931], [-1.519, 1.561, -4.864], [-4.557, 1.561, -4.864], [-3.038, 4.38, -4.054], [0.0, 4.38, -4.054], [-1.519, 4.423, -3.02], [-4.557, 4.423, -3.02], [-1.519, 1.426, -2.931], [-4.557, 1.426, -2.931], [0.0, 1.469, -1.897], [-3.038, 1.469, -1.897], [-1.519, 4.288, -1.087], [-4.557, 4.288, -1.087], [0.0, 3.079, -1.02], [-3.038, 3.079, -1.02], [0.0, 5.69, -0.913], [-3.038, 5.69, -0.913], [-1.519, 4.504, 0.913], [-4.557, 4.504, 0.913], [-1.519, 1.308, 1.02], [-4.557, 1.308, 1.02], [0.0, 0.099, 1.087], [-3.038, 0.099, 1.087], [-1.519, 2.918, 1.897], [-4.557, 2.918, 1.897], [0.0, 2.961, 2.931], [-3.038, 2.961, 2.931], [0.0, 5.772, 3.02], [-3.038, 5.772, 3.02], [-4.557, 0.006, 4.054], [-1.519, 0.006, 4.054], [0.0, 2.826, 4.864], [-3.038, 2.826, 4.864], [-4.557, 1.616, 4.931], [-1.519, 1.616, 4.931], [-4.557, 4.229, 5.052], [-1.519, 4.23, 5.058], [-6.07, 3.047, 6.888], [-3.046, 3.047, 6.888], [-3.044, 5.659, 6.993], [-6.071, 5.659, 6.993], [-1.52, 4.456, 7.028], [-4.558, 4.448, 7.031], [-3.056, 1.462, 7.862], [-6.059, 1.462, 7.862], [-1.519, 1.482, 8.885], [-1.519, 4.335, 8.971], [-4.557, 1.482, 8.946], [-4.557, 4.337, 8.989], [-3.032, 4.36, 10.004], [-0.006, 4.36, 10.004], [-1.518, 1.461, 10.792], [-3.009, 0.142, 10.995], [-0.028, 0.142, 10.995], [-3.006, 2.779, 11.014], [-4.557, 1.463, 10.916], [-0.031, 2.779, 11.014], [0.001, 5.764, 13.151], [-3.033, 5.764, 13.151], [0.0, 2.972, 13.156], [-3.033, 2.972, 13.156], [-4.555, 1.462, 14.567], [-1.516, 1.463, 14.591], [-4.555, 4.367, 14.706], [-1.516, 4.37, 14.7], [-3.035, 2.882, 16.284], [-6.073, 2.882, 16.284], [-3.039, 0.044, 16.285], [-6.07, 0.044, 16.285], [-4.554, 4.366, 17.849], [-1.516, 4.365, 17.859], [-4.554, 1.463, 17.885], [-1.516, 1.462, 17.895], [-6.069, 5.813, 19.444], [-3.039, 5.813, 19.444], [-6.069, 2.918, 19.447], [-3.039, 2.918, 19.447], [-4.554, 4.371, 21.015], [-1.516, 4.364, 21.026], [-4.554, 1.458, 21.026], [-1.516, 1.457, 21.033]]}}, {"contact_face": "(101)", "contact_strains_percent": [3.1, 0.7], "area_angstrom2": 52.9, "formula": "Ga48O72Pd28Zn28", "electron_barrier_eV": 0.49, "hole_barrier_eV": 3.7, "interface_energy_J_per_m2": 1.65, "k_mesh": [6, 4, 1], "largest_force_eV_per_angstrom": 0.088, "relaxation_settled": true, "thickest_mixed_layer_angstrom": 0.0, "contact_atoms": 56, "contact_atoms_over_3.6_angstrom_from_the_semiconductors": 40, "structure_from_the_learned_potential": {"lattice_angstrom": [[0.0, 5.808, 0.0], [-9.115, 0.0, 0.0], [3.093, 1.409, 39.687]], "species": ["Zn", "Zn", "Zn", "Zn", "Pd", "Pd", "Pd", "Pd", "Pd", "Pd", "Pd", "Pd", "Zn", "Zn", "Zn", "Zn", "O", "Ga", "O", "O", "O", "O", "O", "Ga", "Ga", "Ga", "Ga", "Ga", "O", "O", "O", "O", "O", "O", "Ga", "Ga", "Ga", "Ga", "Ga", "Ga", "O", "O", "O", "O", "O", "O", "O", "O", "O", "O", "O", "O", "Ga", "Ga", "Ga", "Ga", "Ga", "Ga", "O", "O", "O", "O", "O", "O", "Ga", "Ga", "Ga", "Ga", "Ga", "Ga", "O", "O", "O", "O", "O", "O", "O", "O", "O", "O", "O", "O", "Ga", "Ga", "Ga", "Ga", "Ga", "Ga", "O", "O", "O", "O", "O", "O", "Ga", "Ga", "Ga", "Ga", "Ga", "Ga", "O", "O", "O", "O", "O", "O", "O", "O", "O", "O", "O", "O", "Ga", "Ga", "Ga", "Ga", "Ga", "Ga", "O", "O", "O", "O", "O", "O", "Ga", "Ga", "Ga", "Ga", "Ga", "O", "O", "O", "O", "O", "O", "Ga", "Zn", "Zn", "Zn", "Zn", "Pd", "Pd", "Pd", "Pd", "Pd", "Pd", "Pd", "Pd", "Zn", "Zn", "Zn", "Zn", "Zn", "Zn", "Zn", "Zn", "Pd", "Pd", "Pd", "Pd", "Zn", "Zn", "Zn", "Zn", "Pd", "Pd", "Pd", "Pd", "Zn", "Zn", "Zn", "Zn", "Pd", "Pd", "Pd", "Pd"], "cartesian_positions_angstrom": [[-6.039, 4.412, -15.635], [-6.039, 1.473, -15.633], [-1.48, 1.501, -15.543], [-1.48, 4.386, -15.543], [-3.768, 2.942, -15.467], [-8.336, 2.942, -15.492], [-3.766, 0.039, -15.462], [-8.347, 0.04, -15.476], [-6.107, 2.944, -13.577], [-6.108, 0.035, -13.563], [-1.552, 0.039, -13.478], [-1.55, 2.944, -13.448], [-3.883, 4.408, -13.25], [-3.888, 1.47, -13.249], [-8.335, 4.405, -13.27], [-8.328, 1.473, -13.265], [-7.717, 1.62, -11.088], [-6.08, 2.934, -11.012], [-4.432, 1.62, -11.087], [-7.714, 4.244, -11.059], [-4.434, 4.247, -11.061], [-1.518, 1.649, -10.936], [-1.518, 4.216, -10.902], [-0.05, 2.931, -10.691], [-2.985, 2.932, -10.692], [-7.616, 0.034, -10.074], [-4.532, 0.035, -10.07], [-1.516, 0.036, -9.996], [-6.075, 0.056, -9.093], [-6.077, 2.906, -9.048], [-9.098, 0.06, -8.996], [-3.049, 0.06, -8.994], [-0.002, 2.904, -8.827], [-3.036, 2.905, -8.828], [-7.543, 2.931, -7.878], [-4.609, 2.931, -7.878], [-1.519, 2.934, -7.764], [-6.076, 5.769, -7.057], [-9.099, 5.749, -7.038], [-3.054, 5.749, -7.037], [-7.566, 4.546, -7.033], [-4.585, 4.546, -7.034], [-1.518, 4.564, -6.974], [-4.586, 1.349, -6.917], [-7.565, 1.348, -6.917], [-1.518, 1.329, -6.875], [-3.055, 0.152, -5.073], [0.018, 0.152, -5.073], [-6.076, 0.153, -5.071], [-3.038, 2.77, -4.931], [0.0, 2.77, -4.931], [-6.076, 2.77, -4.931], [-1.519, 1.561, -4.864], [-7.596, 1.561, -4.864], [-4.557, 1.561, -4.864], [-3.038, 4.38, -4.054], [0.0, 4.38, -4.054], [-6.076, 4.38, -4.054], [-1.519, 4.423, -3.02], [-7.596, 4.423, -3.02], [-4.557, 4.423, -3.02], [-1.519, 1.426, -2.931], [-7.596, 1.426, -2.931], [-4.557, 1.426, -2.931], [0.0, 1.469, -1.897], [-6.076, 1.469, -1.897], [-3.038, 1.469, -1.897], [-1.519, 4.288, -1.087], [-7.596, 4.288, -1.087], [-4.557, 4.288, -1.087], [0.0, 3.079, -1.02], [-6.076, 3.079, -1.02], [-3.038, 3.079, -1.02], [0.0, 5.69, -0.913], [-6.076, 5.69, -0.913], [-3.038, 5.69, -0.913], [-1.519, 4.504, 0.913], [-7.596, 4.504, 0.913], [-4.557, 4.504, 0.913], [-1.519, 1.308, 1.02], [-7.596, 1.308, 1.02], [-4.557, 1.308, 1.02], [0.0, 0.099, 1.087], [-6.076, 0.099, 1.087], [-3.038, 0.099, 1.087], [-1.519, 2.918, 1.897], [-7.596, 2.918, 1.897], [-4.557, 2.918, 1.897], [0.0, 2.961, 2.931], [-6.076, 2.961, 2.931], [-3.038, 2.961, 2.931], [0.0, 5.772, 3.02], [-6.076, 5.772, 3.02], [-3.038, 5.772, 3.02], [-7.596, 0.006, 4.054], [-4.557, 0.006, 4.054], [-1.519, 0.006, 4.054], [0.0, 2.826, 4.864], [-6.076, 2.826, 4.864], [-3.038, 2.826, 4.864], [-7.596, 1.616, 4.931], [-4.557, 1.616, 4.931], [-1.519, 1.616, 4.931], [-7.613, 4.234, 5.073], [-4.54, 4.234, 5.073], [-1.519, 4.234, 5.071], [-6.075, 3.058, 6.875], [-0.03, 3.037, 6.918], [-3.008, 3.037, 6.918], [-6.077, 5.631, 6.976], [-0.029, 5.648, 7.036], [-3.009, 5.648, 7.036], [-7.612, 4.446, 7.038], [-4.542, 4.446, 7.037], [-1.519, 4.426, 7.057], [-6.075, 1.453, 7.764], [-2.984, 1.456, 7.879], [-0.052, 1.456, 7.88], [-4.559, 1.479, 8.826], [-7.592, 1.479, 8.825], [-7.609, 4.324, 8.996], [-4.544, 4.323, 8.995], [-1.518, 1.479, 9.052], [-1.518, 4.327, 9.094], [-6.076, 4.351, 9.998], [-3.061, 4.352, 10.07], [-9.091, 4.352, 10.075], [-4.61, 1.456, 10.69], [-7.546, 1.455, 10.689], [-6.076, 0.171, 10.903], [-6.078, 2.736, 10.933], [-3.162, 0.139, 11.061], [-8.991, 0.14, 11.062], [-3.164, 2.766, 11.085], [-8.991, 2.765, 11.087], [-1.518, 1.453, 11.017], [-3.694, 2.919, 13.242], [-8.37, 2.917, 13.257], [-8.365, 5.792, 13.259], [-3.698, 5.79, 13.242], [-6.037, 1.446, 13.442], [-6.036, 4.352, 13.472], [-1.476, 4.356, 13.559], [-1.476, 1.446, 13.575], [-8.354, 4.354, 15.472], [-3.821, 4.354, 15.457], [-3.818, 1.451, 15.461], [-8.367, 1.451, 15.489], [-6.103, 2.892, 15.536], [-6.103, 5.815, 15.536], [-1.545, 2.92, 15.63], [-1.545, 5.787, 15.633], [-8.717, 5.801, 17.664], [-4.173, 5.805, 17.641], [-8.718, 2.906, 17.664], [-4.173, 2.902, 17.641], [-6.442, 4.352, 17.675], [-1.915, 4.352, 17.731], [-6.443, 1.448, 17.686], [-1.903, 1.449, 17.71], [-6.802, 5.805, 19.84], [-2.245, 5.804, 19.842], [-6.802, 2.901, 19.84], [-2.245, 2.9, 19.842], [-4.525, 4.351, 19.834], [-9.084, 4.351, 19.852], [-4.522, 1.447, 19.831], [-9.081, 1.447, 19.849], [-4.887, 5.808, 22.019], [-9.432, 5.804, 22.041], [-4.887, 2.896, 22.018], [-9.432, 2.9, 22.04], [-2.591, 4.351, 21.975], [-7.164, 4.351, 21.995], [-2.579, 1.448, 21.954], [-7.164, 1.447, 22.006]]}, "structure_relaxed_in_r2scan": {"lattice_angstrom": [[0.0, 5.808, 0.0], [-9.115, 0.0, 0.0], [3.349, 1.421, 39.642]], "species": ["Zn", "Zn", "Zn", "Zn", "Pd", "Pd", "Pd", "Pd", "Pd", "Pd", "Pd", "Pd", "Zn", "Zn", "Zn", "Zn", "O", "Ga", "O", "O", "O", "O", "O", "Ga", "Ga", "Ga", "Ga", "Ga", "O", "O", "O", "O", "O", "O", "Ga", "Ga", "Ga", "Ga", "Ga", "Ga", "O", "O", "O", "O", "O", "O", "O", "O", "O", "O", "O", "O", "Ga", "Ga", "Ga", "Ga", "Ga", "Ga", "O", "O", "O", "O", "O", "O", "Ga", "Ga", "Ga", "Ga", "Ga", "Ga", "O", "O", "O", "O", "O", "O", "O", "O", "O", "O", "O", "O", "Ga", "Ga", "Ga", "Ga", "Ga", "Ga", "O", "O", "O", "O", "O", "O", "Ga", "Ga", "Ga", "Ga", "Ga", "Ga", "O", "O", "O", "O", "O", "O", "O", "O", "O", "O", "O", "O", "Ga", "Ga", "Ga", "Ga", "Ga", "Ga", "O", "O", "O", "O", "O", "O", "Ga", "Ga", "Ga", "Ga", "Ga", "O", "O", "O", "O", "O", "O", "Ga", "Zn", "Zn", "Zn", "Zn", "Pd", "Pd", "Pd", "Pd", "Pd", "Pd", "Pd", "Pd", "Zn", "Zn", "Zn", "Zn", "Zn", "Zn", "Zn", "Zn", "Pd", "Pd", "Pd", "Pd", "Zn", "Zn", "Zn", "Zn", "Pd", "Pd", "Pd", "Pd", "Zn", "Zn", "Zn", "Zn", "Pd", "Pd", "Pd", "Pd"], "cartesian_positions_angstrom": [[-6.025, 4.414, -15.648], [-6.024, 1.452, -15.645], [-1.469, 1.482, -15.579], [-1.469, 4.384, -15.579], [-3.754, 2.931, -15.479], [-8.342, 2.931, -15.489], [-3.751, 0.03, -15.467], [-8.358, 0.03, -15.449], [-6.075, 2.936, -13.593], [-6.093, 0.026, -13.58], [-1.554, 0.029, -13.513], [-1.546, 2.934, -13.503], [-3.866, 4.4, -13.273], [-3.87, 1.464, -13.266], [-8.284, 4.387, -13.271], [-8.278, 1.478, -13.263], [-7.737, 1.624, -11.025], [-6.083, 2.939, -11.072], [-4.421, 1.624, -11.034], [-7.731, 4.244, -10.999], [-4.427, 4.245, -11.008], [-1.518, 1.662, -10.883], [-1.519, 4.214, -10.855], [-0.049, 2.936, -10.669], [-2.992, 2.936, -10.68], [-7.625, 0.037, -10.048], [-4.53, 0.037, -10.054], [-1.52, 0.041, -9.984], [-6.076, 0.055, -9.052], [-6.078, 2.909, -9.019], [-9.111, 0.057, -8.954], [-3.046, 0.057, -8.956], [-0.009, 2.91, -8.789], [-3.032, 2.91, -8.796], [-7.541, 2.935, -7.878], [-4.613, 2.935, -7.881], [-1.522, 2.938, -7.75], [-6.076, 5.766, -7.062], [-9.102, 5.742, -7.03], [-3.054, 5.743, -7.031], [-7.568, 4.541, -6.985], [-4.585, 4.54, -6.986], [-1.521, 4.556, -6.914], [-4.584, 1.35, -6.886], [-7.569, 1.349, -6.885], [-1.521, 1.328, -6.842], [-3.057, 0.161, -5.039], [0.017, 0.161, -5.04], [-6.077, 0.162, -5.039], [-3.038, 2.77, -4.931], [0.0, 2.77, -4.931], [-6.076, 2.77, -4.931], [-1.519, 1.561, -4.864], [-7.596, 1.561, -4.864], [-4.557, 1.561, -4.864], [-3.038, 4.38, -4.054], [0.0, 4.38, -4.054], [-6.076, 4.38, -4.054], [-1.519, 4.423, -3.02], [-7.596, 4.423, -3.02], [-4.557, 4.423, -3.02], [-1.519, 1.426, -2.931], [-7.596, 1.426, -2.931], [-4.557, 1.426, -2.931], [0.0, 1.469, -1.897], [-6.076, 1.469, -1.897], [-3.038, 1.469, -1.897], [-1.519, 4.288, -1.087], [-7.596, 4.288, -1.087], [-4.557, 4.288, -1.087], [0.0, 3.079, -1.02], [-6.076, 3.079, -1.02], [-3.038, 3.079, -1.02], [0.0, 5.69, -0.913], [-6.076, 5.69, -0.913], [-3.038, 5.69, -0.913], [-1.519, 4.504, 0.913], [-7.596, 4.504, 0.913], [-4.557, 4.504, 0.913], [-1.519, 1.308, 1.02], [-7.596, 1.308, 1.02], [-4.557, 1.308, 1.02], [0.0, 0.099, 1.087], [-6.076, 0.099, 1.087], [-3.038, 0.099, 1.087], [-1.519, 2.918, 1.897], [-7.596, 2.918, 1.897], [-4.557, 2.918, 1.897], [0.0, 2.961, 2.931], [-6.076, 2.961, 2.931], [-3.038, 2.961, 2.931], [0.0, 5.772, 3.02], [-6.076, 5.772, 3.02], [-3.038, 5.772, 3.02], [-7.596, 0.006, 4.054], [-4.557, 0.006, 4.054], [-1.519, 0.006, 4.054], [0.0, 2.826, 4.864], [-6.076, 2.826, 4.864], [-3.038, 2.826, 4.864], [-7.596, 1.616, 4.931], [-4.557, 1.616, 4.931], [-1.519, 1.616, 4.931], [-7.615, 4.225, 5.039], [-4.541, 4.225, 5.04], [-1.52, 4.225, 5.039], [-6.077, 3.058, 6.842], [-0.027, 3.036, 6.886], [-3.012, 3.036, 6.886], [-6.078, 5.638, 6.915], [-0.028, 5.653, 6.987], [-3.012, 5.653, 6.986], [-7.611, 4.451, 7.031], [-4.544, 4.452, 7.032], [-1.52, 4.428, 7.062], [-6.079, 1.448, 7.751], [-2.985, 1.45, 7.88], [-0.057, 1.45, 7.88], [-4.567, 1.475, 8.793], [-7.59, 1.475, 8.794], [-7.603, 4.329, 8.956], [-4.553, 4.329, 8.956], [-1.521, 1.475, 9.018], [-1.521, 4.331, 9.053], [-6.078, 4.345, 9.985], [-3.069, 4.348, 10.053], [-9.088, 4.348, 10.05], [-4.606, 1.449, 10.674], [-7.551, 1.449, 10.676], [-6.079, 0.172, 10.857], [-6.08, 2.723, 10.885], [-3.173, 0.142, 11.003], [-8.986, 0.14, 11.005], [-3.179, 2.761, 11.031], [-8.98, 2.762, 11.031], [-1.526, 1.446, 11.072], [-3.784, 2.919, 13.279], [-8.489, 2.905, 13.261], [-8.483, 5.804, 13.267], [-3.789, 5.79, 13.287], [-6.109, 1.449, 13.505], [-6.099, 4.354, 13.515], [-1.564, 4.357, 13.581], [-1.58, 1.447, 13.594], [-8.427, 4.352, 15.447], [-3.92, 4.352, 15.476], [-3.916, 1.451, 15.486], [-8.443, 1.451, 15.489], [-6.205, 2.901, 15.583], [-6.205, 5.806, 15.582], [-1.648, 2.931, 15.648], [-1.648, 5.776, 15.651], [-8.758, 5.794, 17.642], [-4.222, 5.794, 17.652], [-8.759, 2.913, 17.643], [-4.222, 2.913, 17.655], [-6.491, 4.354, 17.696], [-1.953, 4.353, 17.733], [-6.483, 1.45, 17.698], [-1.94, 1.45, 17.706], [-6.74, 5.805, 19.822], [-2.183, 5.806, 19.822], [-6.74, 2.902, 19.822], [-2.183, 2.902, 19.822], [-4.471, 4.354, 19.849], [-9.022, 4.354, 19.832], [-4.458, 1.449, 19.817], [-9.009, 1.449, 19.8], [-4.708, 5.817, 22.004], [-9.244, 5.817, 21.996], [-4.708, 2.89, 22.002], [-9.244, 2.89, 21.994], [-2.411, 4.353, 21.94], [-6.984, 4.354, 21.948], [-2.399, 1.45, 21.913], [-6.976, 1.45, 21.949]]}}, {"contact_face": "(001)", "contact_strains_percent": [-0.7, -5.0], "area_angstrom2": 70.6, "formula": "Ga63O96Pd36Zn39", "electron_barrier_eV": 0.77, "hole_barrier_eV": 3.42, "interface_energy_J_per_m2": 1.42, "rough_electron_barriers_at_the_semiconductors_upper_and_lower_faces_from_the_field_in_its_middle_eV": [0.89, 0.65], "k_mesh": [4, 4, 1], "largest_force_eV_per_angstrom": 0.097, "relaxation_settled": true, "thickest_mixed_layer_angstrom": 0.1, "contact_atoms": 75, "contact_atoms_over_3.6_angstrom_from_the_semiconductors": 56, "structure_from_the_learned_potential": {"lattice_angstrom": [[6.077, 5.808, 0.0], [-6.077, 5.808, 0.0], [4.159, 0.443, 39.828]], "species": ["Pd", "Pd", "Pd", "Pd", "Pd", "Pd", "Pd", "Pd", "Pd", "Zn", "Zn", "Zn", "Zn", "Zn", "Zn", "Zn", "O", "O", "O", "O", "O", "O", "O", "O", "Ga", "Ga", "Ga", "Ga", "Ga", "Ga", "Ga", "O", "O", "O", "O", "O", "O", "O", "O", "Ga", "Ga", "Ga", "Ga", "Ga", "Ga", "Ga", "Ga", "O", "O", "O", "O", "O", "O", "O", "O", "O", "O", "O", "O", "O", "O", "O", "O", "Ga", "Ga", "Ga", "Ga", "Ga", "Ga", "Ga", "Ga", "O", "O", "O", "O", "O", "O", "O", "O", "Ga", "Ga", "Ga", "Ga", "Ga", "Ga", "Ga", "Ga", "O", "O", "O", "O", "O", "O", "O", "O", "O", "O", "O", "O", "O", "O", "O", "O", "Ga", "Ga", "Ga", "Ga", "Ga", "Ga", "Ga", "Ga", "O", "O", "O", "O", "O", "O", "O", "O", "Ga", "Ga", "Ga", "Ga", "Ga", "Ga", "Ga", "Ga", "O", "O", "O", "O", "O", "O", "O", "O", "O", "O", "O", "O", "O", "O", "O", "O", "Ga", "Ga", "Ga", "Ga", "Ga", "Ga", "Ga", "Ga", "O", "O", "O", "O", "O", "O", "O", "O", "Ga", "Ga", "Ga", "Ga", "Ga", "Ga", "Ga", "O", "O", "O", "O", "O", "O", "O", "O", "Zn", "Zn", "Zn", "Zn", "Zn", "Ga", "Pd", "Pd", "Pd", "Pd", "Pd", "Pd", "Pd", "Pd", "Pd", "Zn", "Zn", "Zn", "Zn", "Zn", "Zn", "Zn", "Zn", "Zn", "Pd", "Pd", "Pd", "Pd", "Pd", "Pd", "Pd", "Pd", "Pd", "Zn", "Zn", "Zn", "Zn", "Zn", "Zn", "Zn", "Zn", "Zn", "Pd", "Pd", "Pd", "Pd", "Pd", "Pd", "Pd", "Pd", "Pd", "Zn", "Zn", "Zn", "Zn", "Zn", "Zn", "Zn", "Zn", "Zn"], "cartesian_positions_angstrom": [[0.904, 2.939, -14.836], [-1.092, 8.745, -14.719], [-3.152, 6.818, -14.712], [2.928, 4.866, -14.707], [2.915, 8.746, -14.653], [4.962, 6.832, -14.618], [-1.115, 4.851, -14.613], [0.89, 6.796, -14.567], [0.887, 10.695, -14.562], [0.96, 1.185, -13.048], [0.968, 4.691, -13.044], [-1.208, 6.891, -13.02], [2.997, 6.805, -12.977], [-3.091, 4.882, -12.979], [4.868, 4.788, -13.014], [0.922, 8.741, -12.823], [1.903, 7.338, -11.312], [-4.166, 4.362, -11.298], [-1.855, 7.259, -11.228], [4.222, 4.424, -11.217], [1.422, 1.648, -11.113], [1.418, 4.239, -11.098], [-1.476, 1.661, -11.008], [-1.472, 4.216, -10.975], [3.087, 2.936, -10.79], [-2.967, 2.94, -10.662], [-0.038, 2.938, -10.668], [1.529, 5.921, -10.109], [-4.543, 5.784, -10.106], [4.532, 5.835, -10.036], [-1.543, 5.861, -10.032], [0.017, 0.009, -9.091], [0.018, 5.892, -9.088], [3.006, 5.882, -9.024], [-3.07, 5.869, -9.02], [3.039, 2.915, -8.933], [0.021, 8.704, -8.939], [-3.043, 2.914, -8.825], [0.01, 2.893, -8.82], [-1.448, 8.741, -7.911], [1.441, 8.748, -7.846], [1.558, 2.94, -7.804], [-1.521, 2.943, -7.765], [0.007, 5.798, -7.057], [0.001, 11.538, -7.052], [3.032, 5.758, -7.042], [-3.044, 5.767, -7.039], [4.544, 4.556, -7.044], [-1.504, 4.588, -7.018], [1.514, 4.564, -7.002], [-4.552, 4.557, -6.982], [-1.531, 7.159, -6.914], [4.568, 7.136, -6.896], [-4.555, 7.15, -6.895], [1.524, 7.147, -6.885], [-3.035, 5.964, -5.061], [-0.002, 0.152, -5.07], [-0.003, 5.963, -5.066], [3.044, 5.961, -5.064], [-3.038, 8.578, -4.931], [0.0, 2.77, -4.931], [0.0, 8.578, -4.931], [3.038, 8.578, -4.931], [-1.519, 7.369, -4.864], [1.519, 1.561, -4.864], [1.519, 7.369, -4.864], [-1.519, 1.561, -4.864], [-3.038, 4.38, -4.054], [0.0, 10.188, -4.054], [0.0, 4.38, -4.054], [3.038, 4.38, -4.054], [-1.519, 4.423, -3.02], [-4.557, 4.423, -3.02], [1.519, 4.423, -3.02], [4.557, 4.423, -3.02], [-1.519, 7.234, -2.931], [-4.557, 7.234, -2.931], [1.519, 7.234, -2.931], [4.557, 7.234, -2.931], [0.0, 7.276, -1.897], [-3.038, 7.276, -1.897], [3.038, 7.276, -1.897], [0.0, 1.469, -1.897], [-1.519, 4.288, -1.087], [1.519, 10.096, -1.087], [1.519, 4.288, -1.087], [-1.519, 10.096, -1.087], [0.0, 3.079, -1.02], [-3.038, 3.079, -1.02], [3.038, 3.079, -1.02], [0.0, 8.886, -1.02], [0.0, 5.69, -0.913], [-3.038, 5.69, -0.913], [3.038, 5.69, -0.913], [0.0, 11.498, -0.913], [-1.519, 4.504, 0.913], [-4.557, 4.504, 0.913], [1.519, 4.504, 0.913], [4.557, 4.504, 0.913], [-1.519, 7.116, 1.02], [-4.557, 7.116, 1.02], [1.519, 7.116, 1.02], [4.557, 7.116, 1.02], [0.0, 5.907, 1.087], [-3.038, 5.907, 1.087], [3.038, 5.907, 1.087], [0.0, 0.099, 1.087], [-1.519, 2.918, 1.897], [1.519, 8.726, 1.897], [1.519, 2.918, 1.897], [-1.519, 8.726, 1.897], [0.0, 2.961, 2.931], [-3.038, 2.961, 2.931], [3.038, 2.961, 2.931], [0.0, 8.769, 2.931], [0.0, 5.772, 3.02], [-3.038, 5.772, 3.02], [3.038, 5.772, 3.02], [0.0, 11.58, 3.02], [1.519, 5.814, 4.054], [-1.519, 5.814, 4.054], [4.557, 5.814, 4.054], [-4.557, 5.814, 4.054], [0.0, 2.826, 4.864], [3.038, 8.634, 4.864], [-3.038, 8.634, 4.864], [0.0, 8.634, 4.864], [1.519, 1.616, 4.931], [-1.519, 1.616, 4.931], [-1.519, 7.424, 4.931], [1.519, 7.424, 4.931], [1.523, 4.23, 5.061], [-1.523, 4.23, 5.054], [-1.521, 10.038, 5.054], [1.522, 10.043, 5.067], [-0.002, 8.857, 6.881], [-0.006, 3.041, 6.886], [-3.041, 3.056, 6.889], [3.049, 3.032, 6.904], [-0.01, 11.449, 6.991], [0.005, 5.622, 6.985], [3.025, 5.61, 7.009], [-3.024, 5.646, 7.021], [4.558, 4.43, 7.035], [-1.518, 4.436, 7.035], [-4.558, 4.474, 7.055], [1.513, 4.392, 7.061], [-0.037, 7.252, 7.772], [3.062, 7.252, 7.77], [0.08, 1.45, 7.868], [-3.099, 7.259, 7.911], [1.507, 7.294, 8.78], [-1.51, 1.477, 8.858], [-1.501, 7.269, 8.921], [1.514, 1.49, 8.938], [-1.51, 10.104, 8.996], [-1.503, 4.328, 9.005], [1.509, 10.188, 9.081], [1.499, 4.292, 9.092], [3.063, 4.336, 10.05], [-3.011, 4.348, 10.053], [-0.028, 10.2, 10.072], [-0.029, 4.332, 10.09], [1.555, 7.264, 10.619], [4.488, 7.24, 10.712], [-1.518, 7.261, 10.782], [2.948, 5.974, 10.981], [2.962, 8.519, 10.991], [0.125, 8.558, 11.111], [0.13, 5.968, 11.108], [-2.649, 5.771, 11.208], [-2.656, 8.735, 11.225], [5.647, 5.786, 11.236], [-0.469, 2.96, 11.307], [0.968, 5.489, 12.99], [0.89, 9.046, 12.995], [-3.114, 5.486, 13.036], [5.109, 5.384, 13.044], [3.023, 3.25, 13.06], [-0.924, 3.27, 13.108], [-3.042, 3.359, 14.539], [3.034, 5.34, 14.625], [-1.029, 5.333, 14.648], [1.028, 3.405, 14.654], [-5.058, 5.291, 14.683], [-1.035, 9.182, 14.709], [-1.011, 1.442, 14.764], [1.005, 7.26, 14.781], [-3.052, 7.253, 14.842], [0.996, 1.445, 16.41], [-3.04, 5.261, 16.412], [-1.025, 3.409, 16.411], [5.054, 5.299, 16.426], [1.019, 9.201, 16.43], [3.034, 7.268, 16.392], [3.036, 3.43, 16.436], [-1.01, 7.249, 16.428], [1.012, 5.313, 16.428], [-5.067, 5.314, 18.168], [-3.041, 3.373, 18.175], [-1.019, 1.446, 18.156], [-1.016, 9.187, 18.179], [1.011, 7.257, 18.179], [3.036, 5.331, 18.18], [-3.045, 7.248, 18.157], [-1.019, 5.318, 18.172], [1.009, 3.381, 18.158], [1.01, 1.445, 19.913], [-3.045, 5.318, 19.924], [-1.015, 3.378, 19.913], [5.064, 5.32, 19.93], [1.01, 9.192, 19.94], [3.036, 7.258, 19.933], [3.037, 3.378, 19.918], [-1.018, 7.256, 19.93], [1.009, 5.318, 19.92], [-5.066, 5.326, 21.686], [-3.032, 3.382, 21.691], [-1.014, 1.457, 21.674], [-1.016, 9.189, 21.698], [1.01, 7.244, 21.684], [3.034, 5.312, 21.675], [-3.044, 7.256, 21.676], [-1.015, 5.303, 21.67], [1.01, 3.38, 21.665], [1.006, 1.457, 23.443], [-3.029, 5.344, 23.432], [-0.993, 3.383, 23.449], [5.05, 5.365, 23.411], [1.04, 9.19, 23.414], [3.047, 7.227, 23.432], [3.002, 3.382, 23.441], [-1.027, 7.207, 23.408], [1.005, 5.307, 23.441]]}, "structure_relaxed_in_r2scan": {"lattice_angstrom": [[6.077, 5.808, 0.0], [-6.077, 5.808, 0.0], [4.231, 0.445, 39.715]], "species": ["Pd", "Pd", "Pd", "Pd", "Pd", "Pd", "Pd", "Pd", "Pd", "Zn", "Zn", "Zn", "Zn", "Zn", "Zn", "Zn", "O", "O", "O", "O", "O", "O", "O", "O", "Ga", "Ga", "Ga", "Ga", "Ga", "Ga", "Ga", "O", "O", "O", "O", "O", "O", "O", "O", "Ga", "Ga", "Ga", "Ga", "Ga", "Ga", "Ga", "Ga", "O", "O", "O", "O", "O", "O", "O", "O", "O", "O", "O", "O", "O", "O", "O", "O", "Ga", "Ga", "Ga", "Ga", "Ga", "Ga", "Ga", "Ga", "O", "O", "O", "O", "O", "O", "O", "O", "Ga", "Ga", "Ga", "Ga", "Ga", "Ga", "Ga", "Ga", "O", "O", "O", "O", "O", "O", "O", "O", "O", "O", "O", "O", "O", "O", "O", "O", "Ga", "Ga", "Ga", "Ga", "Ga", "Ga", "Ga", "Ga", "O", "O", "O", "O", "O", "O", "O", "O", "Ga", "Ga", "Ga", "Ga", "Ga", "Ga", "Ga", "Ga", "O", "O", "O", "O", "O", "O", "O", "O", "O", "O", "O", "O", "O", "O", "O", "O", "Ga", "Ga", "Ga", "Ga", "Ga", "Ga", "Ga", "Ga", "O", "O", "O", "O", "O", "O", "O", "O", "Ga", "Ga", "Ga", "Ga", "Ga", "Ga", "Ga", "O", "O", "O", "O", "O", "O", "O", "O", "Zn", "Zn", "Zn", "Zn", "Zn", "Ga", "Pd", "Pd", "Pd", "Pd", "Pd", "Pd", "Pd", "Pd", "Pd", "Zn", "Zn", "Zn", "Zn", "Zn", "Zn", "Zn", "Zn", "Zn", "Pd", "Pd", "Pd", "Pd", "Pd", "Pd", "Pd", "Pd", "Pd", "Zn", "Zn", "Zn", "Zn", "Zn", "Zn", "Zn", "Zn", "Zn", "Pd", "Pd", "Pd", "Pd", "Pd", "Pd", "Pd", "Pd", "Pd", "Zn", "Zn", "Zn", "Zn", "Zn", "Zn", "Zn", "Zn", "Zn"], "cartesian_positions_angstrom": [[0.834, 2.934, -14.845], [-1.159, 8.742, -14.73], [-3.214, 6.815, -14.706], [2.867, 4.856, -14.694], [2.824, 8.742, -14.655], [4.882, 6.842, -14.575], [-1.194, 4.828, -14.573], [0.803, 6.759, -14.576], [0.802, 10.72, -14.572], [0.919, 1.221, -13.065], [0.916, 4.647, -13.059], [-1.3, 6.897, -13.028], [2.871, 6.801, -13.023], [-3.213, 4.876, -13.021], [4.791, 4.776, -13.015], [0.814, 8.737, -12.95], [1.942, 7.312, -11.261], [-4.122, 4.387, -11.244], [-1.858, 7.267, -11.182], [4.217, 4.416, -11.169], [1.424, 1.648, -11.07], [1.424, 4.234, -11.055], [-1.45, 1.67, -10.912], [-1.446, 4.207, -10.885], [3.076, 2.937, -10.782], [-2.96, 2.939, -10.671], [-0.025, 2.936, -10.644], [1.547, 5.906, -10.093], [-4.526, 5.796, -10.088], [4.539, 5.832, -10.022], [-1.536, 5.863, -10.02], [0.029, -0.003, -9.053], [0.03, 5.903, -9.052], [3.018, 5.864, -8.979], [-3.056, 5.883, -8.974], [3.043, 2.921, -8.898], [0.024, 8.71, -8.905], [-3.042, 2.917, -8.805], [0.03, 2.898, -8.778], [-1.45, 8.746, -7.899], [1.454, 8.751, -7.838], [1.57, 2.944, -7.783], [-1.517, 2.944, -7.774], [0.014, 5.791, -7.062], [0.009, 11.535, -7.058], [3.04, 5.755, -7.038], [-3.035, 5.761, -7.036], [4.552, 4.549, -6.992], [-1.498, 4.577, -6.974], [1.522, 4.56, -6.95], [-4.545, 4.553, -6.94], [-1.524, 7.16, -6.879], [4.571, 7.14, -6.868], [-4.549, 7.148, -6.86], [1.527, 7.148, -6.856], [-3.032, 5.971, -5.031], [-0.0, 0.16, -5.041], [-0.001, 5.971, -5.037], [3.047, 5.97, -5.033], [-3.038, 8.578, -4.931], [0.0, 2.77, -4.931], [0.0, 8.578, -4.931], [3.038, 8.578, -4.931], [-1.519, 7.369, -4.864], [1.519, 1.561, -4.864], [1.519, 7.369, -4.864], [-1.519, 1.561, -4.864], [-3.038, 4.38, -4.054], [0.0, 10.188, -4.054], [0.0, 4.38, -4.054], [3.038, 4.38, -4.054], [-1.519, 4.423, -3.02], [-4.557, 4.423, -3.02], [1.519, 4.423, -3.02], [4.557, 4.423, -3.02], [-1.519, 7.234, -2.931], [-4.557, 7.234, -2.931], [1.519, 7.234, -2.931], [4.557, 7.234, -2.931], [0.0, 7.276, -1.897], [-3.038, 7.276, -1.897], [3.038, 7.276, -1.897], [0.0, 1.469, -1.897], [-1.519, 4.288, -1.087], [1.519, 10.096, -1.087], [1.519, 4.288, -1.087], [-1.519, 10.096, -1.087], [0.0, 3.079, -1.02], [-3.038, 3.079, -1.02], [3.038, 3.079, -1.02], [0.0, 8.886, -1.02], [0.0, 5.69, -0.913], [-3.038, 5.69, -0.913], [3.038, 5.69, -0.913], [0.0, 11.498, -0.913], [-1.519, 4.504, 0.913], [-4.557, 4.504, 0.913], [1.519, 4.504, 0.913], [4.557, 4.504, 0.913], [-1.519, 7.116, 1.02], [-4.557, 7.116, 1.02], [1.519, 7.116, 1.02], [4.557, 7.116, 1.02], [0.0, 5.907, 1.087], [-3.038, 5.907, 1.087], [3.038, 5.907, 1.087], [0.0, 0.099, 1.087], [-1.519, 2.918, 1.897], [1.519, 8.726, 1.897], [1.519, 2.918, 1.897], [-1.519, 8.726, 1.897], [0.0, 2.961, 2.931], [-3.038, 2.961, 2.931], [3.038, 2.961, 2.931], [0.0, 8.769, 2.931], [0.0, 5.772, 3.02], [-3.038, 5.772, 3.02], [3.038, 5.772, 3.02], [0.0, 11.58, 3.02], [1.519, 5.814, 4.054], [-1.519, 5.814, 4.054], [4.557, 5.814, 4.054], [-4.557, 5.814, 4.054], [0.0, 2.826, 4.864], [3.038, 8.634, 4.864], [-3.038, 8.634, 4.864], [0.0, 8.634, 4.864], [1.519, 1.616, 4.931], [-1.519, 1.616, 4.931], [-1.519, 7.424, 4.931], [1.519, 7.424, 4.931], [1.523, 4.223, 5.037], [-1.524, 4.224, 5.03], [-1.523, 10.032, 5.03], [1.522, 10.036, 5.042], [-0.004, 8.854, 6.857], [-0.005, 3.041, 6.861], [-3.042, 3.051, 6.869], [3.047, 3.031, 6.879], [-0.008, 11.449, 6.955], [0.005, 5.626, 6.95], [3.024, 5.616, 6.98], [-3.024, 5.647, 6.989], [4.557, 4.431, 7.041], [-1.516, 4.434, 7.043], [-4.557, 4.47, 7.068], [1.513, 4.396, 7.076], [-0.042, 7.248, 7.771], [3.057, 7.249, 7.784], [0.073, 1.443, 7.858], [-3.092, 7.254, 7.908], [1.497, 7.293, 8.762], [-1.505, 1.475, 8.834], [-1.504, 7.267, 8.902], [1.512, 1.484, 8.911], [-1.509, 10.101, 8.974], [-1.499, 4.339, 8.985], [1.506, 10.2, 9.06], [1.495, 4.28, 9.074], [3.065, 4.325, 10.051], [-3.01, 4.358, 10.051], [-0.031, 10.195, 10.078], [-0.033, 4.328, 10.1], [1.552, 7.263, 10.622], [4.485, 7.244, 10.71], [-1.509, 7.258, 10.79], [2.949, 5.982, 10.904], [2.962, 8.514, 10.917], [0.13, 8.556, 11.079], [0.128, 5.972, 11.074], [-2.652, 5.779, 11.188], [-2.648, 8.728, 11.207], [5.624, 5.784, 11.211], [-0.489, 2.96, 11.292], [0.963, 5.5, 13.043], [0.859, 9.031, 13.046], [-3.116, 5.514, 13.046], [5.152, 5.402, 13.069], [3.044, 3.224, 13.077], [-0.89, 3.233, 13.143], [-3.044, 3.338, 14.485], [3.044, 5.362, 14.574], [-1.043, 5.325, 14.616], [1.052, 3.405, 14.651], [-5.042, 5.291, 14.679], [-1.044, 9.189, 14.706], [-1.005, 1.435, 14.783], [0.997, 7.256, 14.796], [-3.04, 7.25, 14.857], [1.001, 1.448, 16.393], [-3.035, 5.24, 16.392], [-1.02, 3.409, 16.401], [5.055, 5.295, 16.422], [1.023, 9.2, 16.42], [3.035, 7.269, 16.369], [3.038, 3.44, 16.422], [-1.008, 7.246, 16.418], [1.014, 5.304, 16.412], [-5.062, 5.319, 18.135], [-3.038, 3.366, 18.136], [-1.015, 1.449, 18.12], [-1.016, 9.186, 18.152], [1.01, 7.25, 18.142], [3.038, 5.34, 18.149], [-3.042, 7.242, 18.129], [-1.018, 5.314, 18.135], [1.015, 3.379, 18.12], [1.004, 1.449, 19.864], [-3.036, 5.309, 19.875], [-1.015, 3.375, 19.866], [5.064, 5.328, 19.874], [1.02, 9.188, 19.88], [3.042, 7.261, 19.89], [3.033, 3.378, 19.86], [-1.018, 7.239, 19.88], [1.003, 5.312, 19.87], [-5.064, 5.322, 21.604], [-3.032, 3.382, 21.622], [-1.012, 1.454, 21.622], [-1.012, 9.188, 21.603], [1.012, 7.245, 21.608], [3.031, 5.302, 21.599], [-3.047, 7.26, 21.6], [-1.013, 5.3, 21.616], [1.01, 3.379, 21.602], [1.011, 1.45, 23.351], [-3.032, 5.357, 23.336], [-0.997, 3.375, 23.35], [5.047, 5.349, 23.306], [1.046, 9.186, 23.317], [3.042, 7.21, 23.338], [2.999, 3.374, 23.355], [-1.03, 7.215, 23.306], [1.009, 5.31, 23.345]]}}], "notes_on_the_results": {"notes": ["at electron barriers under 0.31 eV the Fermi level is inside r²SCAN's own conduction band, whose electrons may hold the barrier up", "the search could add or remove atoms at the chemical potentials given, as if from a reservoir, and the interface energy includes what that gained; had the two crystals been their only source, with pure elements left over, the same cells would give 1.81 J/m², or less if those elements reacted in turn", "the valence edge is the highest level on the k-mesh, without spin–orbit coupling, so the gap and the hole barrier may be a little over this method's converged values"]}, "run_times": ["structure search with the learned potential PET-MAD, 3 runs (108 to 234 atoms): 843 to 1,116 s each on 16 vCPUs (AMD EPYC).", "r²SCAN relaxation, 3 runs (108 to 234 atoms): 130 to 691 s each on 16 vCPUs (AMD EPYC).", "r²SCAN single point (108 atoms): 416 s on 16 vCPUs (AMD EPYC).", "r²SCAN single point (176 atoms): 372 s on 16 vCPUs (AMD EPYC).", "r²SCAN single point (234 atoms): 357 s on 60 vCPUs (AMD EPYC)."]}